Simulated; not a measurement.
{"formula": "K3USn2Te6", "space_group": "C2/m", "property": "magnetic ordering temperature, exchange couplings and magnons", "method": {"name": "r²SCAN+rVV10 fit to collinear orders' energies, with a classical Monte Carlo", "program": "The DFT code and UppASD 6.0.2", "known_error": "Our tests had too few crystals with such spins to give its error."}, "notes": ["These values belong to the calculated collinear order, which may well not be the real one, and another order would have others.", "The couplings are from the energies of collinear orders, with the relaxed crystal held. 10 runs were made, in cells of up to 24 atoms. The k-meshes have 24 to 32 points.", "The Curie–Weiss temperature is much rougher than an ordering temperature, and can have the wrong sign where couplings compete.", "With the same couplings, quantum spins S would have mean-field and Curie–Weiss temperatures (S + 1)/S times as large as these classical ones.", "The remaining notes are on the crystal's structure and ground state.", "A partly filled 5f shell has several states in r²SCAN, and a calculation can end in one that is up to 0.1 eV per atom above the lowest, with another gap and another ranking of the magnetic orders.", "The ground state's moments on uranium are the spins alone, without the orbital moments that spin–orbit coupling brings. The real moments on uranium, and their order, may be quite different, or they may vanish.", "r²SCAN+rVV10 can choose the wrong magnetic order, or give one to a crystal that really has none."], "caution": "Some of these results are doubtful; see the notes after them.", "values": {"neel_temperature_K": null}, "structure": {"cell": {"a": 7.924, "b": 13.717, "c": 8.363, "beta": 108.39}, "sites": [["K", "2a", 0, 0, 0], ["K", "4g", 0, 0.3266, 0], ["U", "2d", 0, 0.5, 0.5], ["Sn", "4h", 0, 0.1653, 0.5], ["Te", "4i", 0.2523, 0, 0.7101], ["Te", "8j", 0.2282, 0.3405, 0.7077]], "relaxed_in": "r²SCAN+rVV10", "starting_structure": "a calculated one from the Alexandria database"}, "ground_state": {"method": "r²SCAN+rVV10", "program": "dft", "energy_above_hull_meV_per_atom": 9, "magnetic_order": "antiferromagnetic"}, "notes_on_the_results": {"notes": ["Because of the f moments of U, none of the figures below is given as a value.", "They are fitted to E = −Σ J e·e over pairs of unit vectors, so a positive J favours parallel spins. There are 3 couplings, out to 8.4 Å, which take in those of longer bonds. Of the couplings, 1 is too small to tell from none, and taken as none. The fit misses the energies by 0.47 meV per spin, where those energies span 15 meV per spin. So large a misfit could hide weak couplings that matter, so the results are rough. The spins are U 1.0 μB, as their shares of the net moment when all are parallel. Spin–orbit coupling is left out, and the functional describes the f moments of U badly, so what follows may be far from the truth.", "The chief couplings in meV, each with the first atom's number of such neighbours and how their spins lie: U–U −3.78 (2 at 7.92 Å, parallel), −3.62 (4 at 7.92 Å, opposed).", "All of one atom's couplings add up to: U +6.93 meV. In such a sum each counts as positive where it favours this order. In the model, parallel spins lie 14 meV per spin above this order, with the structure held.", "Cooled in UppASD, the model ends in a spiral or canted state, 2.0 meV per spin below this order. That gain is 37.1% of the cooled state's energy. In that state the U–U pairs at 7.92 Å that are parallel in this order have a mean cosine of −0.50, and the U–U pairs at 7.92 Å that are opposed in this order have a mean cosine of −0.50.", "In a classical Monte Carlo (UppASD) the cooled state orders at 13 K, against 43 K in mean field. That state isn't the collinear order that was calculated. In one direction its order has next to no stiffness, since its layers or chains are hardly coupled or since couplings cancel, and a lone layer or chain of such spins never quite orders. So the Monte Carlo's figure is only an estimate: the temperature at which the order spreads across the finite sample that was simulated, or across one of its layers. Whether and where the real crystal orders would depend on its anisotropy and on quantum fluctuations, which are left out. The Curie–Weiss temperature is −85 K for these classical spins.", "The remaining notes are on the crystal's structure and ground state.", "The ground state's band edges weren't searched for again with spin–orbit coupling, so its gap with that may be too wide.", "In r²SCAN+rVV10, a gap as narrow as this crystal's is often half the real one, or less."]}, "run_times": {"this_property": ["r²SCAN+rVV10 single point, 10 runs (24 atoms, spin-polarised): from 21 s (24 k-points) to 57 s (32 k-points) on 16 vCPUs (Intel Xeon), summing to 6.4 min.", "UppASD, classical Heisenberg Monte Carlo temperature scan with the model's ground state (2 spins and 6 couplings per cell, supercells of some thousands of spins): 45 s on 16 vCPUs (AMD EPYC).", "Together these used 1.9 vCPU-hours."]}}